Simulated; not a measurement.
{"formula": "Ti4AlSnC2", "space_group": "P-6m2", "property": "electric field gradients and quadrupole couplings", "method": {"name": "r²SCAN", "program": "dft", "known_error": "In our tests on 74 crystals, 83 quadrupole couplings of various elements lay typically 10% from the measured ones, and within 25% four times in five, though small ones can be far off."}, "notes": ["The gradients are for atoms at rest. Vzz is the tensor's principal value of largest size. A coupling is the size of eQVzz/h, for the isotope's tabulated quadrupole moment Q (Stone, IAEA, INDC(NDS)-0833, 2021). A site's number counts its element's sites in the structure's order.", "Spin–orbit coupling is left out, which can move the gradients at and beside Sn. In our tests it moved some heavy elements' by next to nothing, and Bi's in Bi₂Se₃ by over half."], "caution": "Some of these results are doubtful; see the notes after them.", "values": {"sites": {"Ti1": {"Vzz_1e21_V_per_m2": 2.65, "asymmetry": 0.0, "isotope": "49Ti", "quadrupole_coupling_size_MHz": 15.8, "highest_NQR_line_MHz": 3.39}, "Ti2": {"Vzz_1e21_V_per_m2": 2.19, "asymmetry": 0.0, "isotope": "49Ti", "quadrupole_coupling_size_MHz": 13.1, "highest_NQR_line_MHz": 2.8}, "Al": {"Vzz_1e21_V_per_m2": -4.6, "asymmetry": 0.0, "Vzz_axis": "along c", "isotope": "27Al", "quadrupole_coupling_size_MHz": 16.3, "highest_NQR_line_MHz": 4.89}, "Sn": {"Vzz_1e21_V_per_m2": -29.6, "asymmetry": 0.0}, "C": {"Vzz_1e21_V_per_m2": 0.2, "asymmetry": 0.0}}}, "structure": {"cell": {"a": 3.112, "c": 13.702}, "sites": [["Ti", "2g", 0, 0, 0.329], ["Ti", "2h", "1/3", "2/3", 0.1644], ["Al", "1a", 0, 0, 0], ["Sn", "1d", "1/3", "2/3", 0.5], ["C", "2i", "2/3", "1/3", 0.2472]], "relaxed_in": "r²SCAN", "starting_structure": "a calculated one from the Open Quantum Materials Database"}, "ground_state": {"method": "r²SCAN", "program": "dft", "energy_above_hull_meV_per_atom": 28, "magnetic_order": "none"}, "notes_on_the_results": {"notes": ["By Löwdin's projections, Al's p orbital along the axis of Vzz holds 1.06 electrons, and the two across it 0.68 each on average. These counts move charge from anions to cations, so they compare only between sites with like neighbours, and to about 0.03 electron. In our tests such counts followed large changes of a gradient, but not always those of about 10%.", "At Ti1, Ti2, Sn and C, a coarser mesh of k-points may change the gradient by up to a quarter, or by 0.04 × 10²¹ V/m² where it is small.", "The remaining notes are on the crystal's structure and ground state.", "Another structure of this formula, one from our own calculations in space group Pmmn, lies 27 meV per atom below the crystal."]}, "run_times": {"this_property": ["r²SCAN single point with electric field gradients (8 atoms, 4,056 k-points): 15 s on 16 vCPUs (AMD EPYC).", "r²SCAN single point with electric field gradients (8 atoms, 2,000 k-points): 23 s on 4 vCPUs (AMD EPYC).", "r²SCAN single point (8 atoms, 1,024 k-points): 15 s on 4 vCPUs (AMD EPYC).", "Together these used 6.5 vCPU-minutes."]}}